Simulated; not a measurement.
{"material": "amorphous As₃₉S₆₁", "family": "infrared chalcogenide glasses", "design": {"base": "S", "second": "As", "second_percent": 39, "third": null, "third_percent": 0, "fourth": null, "fourth_percent": 0}, "nominal_atomic_percent": {"As": 39.0, "S": 61.0}, "method": "One cell of this glass, which learned potentials quenched from the melt and DFT then relaxed. One cell's values scatter about the glass's. The melts were cooled under a load, which was chosen to bring six trial glasses near their measured densities. So fast a quench leaves more disorder than a real glass has, and the composition may really crystallise or unmix. VASP then calculated the cells in r²SCAN+rVV10 at one k-point, without spin. A cell counts as relaxed if no force is over 0.15 eV/Å. A learned potential proposes how the ions follow a strain or a field, and directions in which it slides are pinned. That can leave one cell's modulus a fifth too high. The moduli are Voigt's averages, an upper bound. Neighbours are counted within 0.4 Å of the sum of their covalent radii but not across four-membered rings, and their means are over the atoms. The mean bond length averages each kind of bond's median. The formation energy is from the elements' crystals and molecules, whose runs had their own cutoff and k-meshes, with no correction. The electrons' responses are plain r²SCAN's. The spectrum is of independent electrons on a finer mesh, with the empty bands raised by HSE06's shift. Tauc's line is fitted where α is 100,000 to 400,000 per cm. The index is at 1550 nm, from that spectrum alone. The index leaves out the defects' absorption, below the Tauc gap or under 0.25 eV in r²SCAN. A nearly gapless cell's index can be a fifth from the others'.", "check_against_measurements": {"summary": "Against measurements on chalcogenide films and glasses, this method's mean error, and its root-mean-square error in a change, were: density 3% low and 4% (32 cases, and 1 with no value); Young's modulus 14% low and 20% (32 cases); index 7% high and 11% (18 cases); dielectric constant κ 4% high and 24% (8 cases, and 2 with no value); Tauc gap 22% low and 29% (27 cases). Over amorphous materials of all sorts, they were 1% high and 2% for 50 bond lengths, and 1% high and 13% for 53 coordination numbers. Between like materials the Tauc gap did no better than predicting no change. There were too few cases to judge dielectric constant κ. No formation energy or thermal conductivity was compared.", "properties": {"density": {"bar": "met", "least_change_taken_as_resolved": "10%"}, "Young's modulus": {"bar": "missed, with an error in a change of 20%, against a bar of 13% and 44% for predicting no change", "least_change_taken_as_resolved": "22%"}, "refractive index": {"bar": "missed, with an error in a change of 11%, against a bar of 3.5% and 22% for predicting no change", "least_change_taken_as_resolved": "13%"}, "mean bond length": {"bar": "missed, with an error in a change of 2.7% among films, against a bar of 2% and 22% for predicting no change", "least_change_taken_as_resolved": "4%"}, "mean coordination number": {"bar": "missed, with an error in a change of 13% (15% among films), against a bar of 10% and 69% for predicting no change", "least_change_taken_as_resolved": "17%"}}, "failed": {"Tauc gap, between like materials": "an error in a change of 29%, against a bar of 9% and 24% for predicting no change"}}, "atoms_in_the_cell": {"As": 38, "S": 60}, "density_g_per_cm3": 3.114, "youngs_modulus_gpa": 14.338, "mean_coordination": 2.388, "mean_bond_length_angstrom": 2.282, "formation_energy_ev_per_atom": -0.071, "bulk_modulus_gpa": 14.064, "shear_modulus_gpa": 5.39, "failures": [], "structure_from_the_learned_potential": {"cubic_cell_side_angstrom": 13.684, "positions_angstrom": {"As": [[7.58, 8.078, 6.8], [7.776, 11.216, 4.199], [3.155, 0.285, 10.834], [7.534, 3.95, 1.349], [0.616, 6.95, 4.508], [8.302, 1.022, 4.025], [3.602, 11.037, 3.466], [5.933, 13.065, 9.142], [1.908, 3.338, 2.371], [7.644, 2.217, 7.819], [11.77, 0.256, 6.059], [8.934, 2.101, 11.092], [5.322, 10.538, 6.604], [8.525, 7.667, 3.326], [8.878, 11.585, 10.528], [4.695, 3.693, 9.181], [4.664, 0.358, 3.518], [0.721, 12.023, 12.223], [3.633, 7.666, 13.678], [10.408, 2.572, 0.288], [0.551, 8.02, 1.006], [9.475, 6.391, 8.676], [0.321, 0.474, 1.389], [12.379, 3.488, 7.101], [11.974, 11.888, 2.291], [0.698, 11.27, 8.783], [9.327, 10.995, 13.669], [12.898, 6.991, 12.056], [2.431, 3.356, 6.959], [4.776, 5.237, 3.017], [5.529, 6.929, 10.721], [10.015, 5.093, 5.3], [11.484, 10.914, 6.753], [12.172, 1.035, 11.902], [1.039, 8.003, 7.419], [12.618, 3.822, 0.453], [1.142, 5.487, 10.033], [7.016, 8.374, 13.586]], "S": [[1.461, 1.289, 3.179], [13.491, 1.505, 6.954], [7.595, 10.943, 6.473], [2.043, 10.016, 7.376], [6.724, 1.746, 1.039], [12.856, 9.05, 2.536], [2.483, 7.254, 5.697], [5.526, 8.506, 7.603], [4.99, 12.252, 2.143], [11.013, 6.282, 6.975], [8.075, 0.221, 8.827], [6.81, 4.339, 3.5], [9.404, 3.883, 12.454], [4.095, 4.874, 7.306], [4.356, 8.6, 11.745], [8.052, 0.403, 1.791], [9.459, 9.712, 3.774], [8.801, 7.495, 1.048], [13.49, 2.894, 12.277], [2.815, 12.665, 12.745], [5.092, 9.638, 4.54], [9.415, 9.718, 11.796], [6.398, 0.283, 5.033], [13.083, 12.104, 5.586], [6.951, 6.42, 12.425], [4.462, 4.5, 0.798], [10.507, 6.629, 3.607], [2.283, 9.426, 0.558], [0.639, 4.77, 7.185], [8.986, 8.622, 8.488], [1.252, 6.073, 12.299], [5.363, 8.132, 1.463], [11.013, 12.822, 7.866], [0.022, 13.618, 10.665], [0.55, 11.998, 1.997], [12.58, 5.943, 10.062], [0.288, 9.209, 4.226], [5.44, 0.626, 10.957], [9.471, 12.777, 4.304], [11.726, 5.849, 13.62], [11.904, 0.525, 2.245], [11.912, 3.886, 4.872], [1.588, 6.608, 2.451], [2.701, 2.623, 9.099], [8.69, 12.809, 12.45], [1.018, 10.281, 10.804], [11.574, 11.275, 0.108], [9.469, 2.351, 6.644], [12.511, 9.861, 8.457], [4.175, 5.077, 10.966], [3.482, 2.708, 0.835], [3.167, 12.498, 9.215], [6.703, 11.114, 10.106], [9.573, 3.493, 2.164], [7.556, 5.885, 7.578], [3.475, 3.659, 3.999], [11.018, 1.757, 10.109], [3.421, 12.752, 4.946], [8.135, 3.592, 9.646], [2.097, 7.44, 9.309]]}}, "structure_relaxed_by_dft": {"cubic_cell_side_angstrom": 13.651, "positions_angstrom": {"As": [[7.569, 8.032, 6.795], [7.897, 11.028, 4.184], [3.489, 0.633, 11.227], [7.364, 3.565, 1.386], [0.652, 6.944, 4.435], [8.43, 0.821, 4.004], [3.334, 11.277, 3.731], [6.017, 12.968, 9.974], [1.975, 3.334, 2.044], [7.344, 2.208, 7.715], [11.697, 0.285, 6.119], [9.039, 1.972, 10.86], [5.346, 10.565, 6.633], [8.534, 7.581, 3.125], [8.949, 11.312, 10.478], [4.455, 3.576, 9.217], [4.678, 0.546, 3.658], [0.748, 12.2, 11.952], [3.653, 7.726, 0.055], [10.37, 2.366, 0.225], [0.584, 8.111, 0.963], [9.403, 6.249, 8.628], [0.128, 0.561, 1.433], [12.256, 3.558, 7.023], [11.954, 11.821, 2.44], [0.665, 11.275, 8.545], [9.35, 10.95, 0.016], [12.764, 7.051, 12.0], [2.259, 3.341, 6.915], [4.776, 5.277, 3.009], [5.427, 6.757, 10.676], [9.904, 5.068, 5.163], [11.36, 10.902, 6.815], [12.308, 1.188, 11.605], [1.138, 7.981, 7.325], [12.515, 3.814, 0.364], [1.142, 5.594, 9.991], [7.015, 8.336, 13.378]], "S": [[1.421, 1.415, 3.075], [13.396, 1.562, 6.977], [7.652, 10.79, 6.458], [2.055, 10.061, 7.193], [6.598, 1.278, 1.306], [12.844, 9.052, 2.535], [2.539, 7.246, 5.632], [5.512, 8.491, 7.579], [4.56, 12.452, 2.211], [10.866, 6.305, 6.811], [7.576, 13.635, 8.606], [6.678, 4.071, 3.497], [9.261, 3.636, 12.385], [3.982, 4.785, 7.351], [4.364, 8.508, 11.687], [8.147, 0.077, 1.809], [9.553, 9.473, 3.884], [8.923, 7.719, 0.87], [13.543, 3.027, 12.143], [2.851, 12.779, 12.734], [4.965, 9.829, 4.552], [9.547, 9.588, 11.813], [6.497, 0.074, 4.978], [12.965, 12.072, 5.645], [6.978, 6.329, 12.286], [4.436, 4.661, 0.785], [10.476, 6.453, 3.423], [2.367, 9.529, 0.635], [0.526, 4.83, 7.125], [8.965, 8.505, 8.543], [1.2, 6.222, 12.238], [5.497, 8.085, 1.406], [10.875, 12.817, 7.924], [0.309, 0.176, 10.399], [0.53, 12.048, 1.938], [12.57, 6.133, 9.92], [0.34, 9.185, 4.201], [5.757, 0.542, 11.793], [9.596, 12.548, 4.397], [11.556, 5.786, 13.452], [11.781, 0.485, 2.505], [11.75, 3.748, 4.792], [1.575, 6.626, 2.332], [2.421, 2.58, 9.063], [8.957, 12.731, 12.234], [1.401, 10.528, 10.578], [11.555, 11.271, 0.215], [9.18, 2.099, 6.632], [12.524, 9.899, 8.51], [4.014, 4.961, 11.049], [3.816, 2.717, 0.819], [3.957, 13.044, 9.26], [6.599, 10.897, 10.372], [9.473, 3.29, 2.099], [7.443, 5.812, 7.615], [3.185, 3.915, 3.895], [11.128, 1.986, 9.851], [3.41, 12.988, 5.204], [7.957, 3.448, 9.587], [2.182, 7.515, 9.237]]}}, "run_times": ["melt and quench on a learned NEP in LAMMPS, and an anneal on PET-MAD-S 1.6, 6 runs (98 to 102 atoms): 728 to 1,311 s each on 4 vCPUs (AMD EPYC, Intel Xeon).", "r²SCAN+rVV10 relaxation in VASP, 6 runs (98 to 102 atoms): 287 to 1,312 s each on 16 vCPUs (AMD EPYC, Intel Xeon).", "r²SCAN response to a field in VASP, 3 runs (98 to 102 atoms): 884 to 2,146 s each on 16 vCPUs (AMD EPYC, Intel Xeon).", "r²SCAN+rVV10 force constants in VASP, 3 runs (98 to 102 atoms): 436 to 635 s each on 16 vCPUs (AMD EPYC, Intel Xeon).", "r²SCAN+rVV10 elastic constants in VASP, 6 runs (98 to 102 atoms): 823 to 1,125 s each on 16 vCPUs (AMD EPYC).", "HSE06 levels in VASP, 4 runs (98 to 102 atoms): 123 to 200 s each on 16 vCPUs (AMD EPYC, Intel Xeon).", "r²SCAN optical spectrum in VASP, 4 runs (98 to 102 atoms): 434 to 855 s each on 16 vCPUs (AMD EPYC, Intel Xeon).", "r²SCAN response to a field in VASP, with no result: 6,294 s on 16 vCPUs (AMD EPYC)."]}